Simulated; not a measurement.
{"formula": "FrKH2", "space_group": "R-3m", "property": "relaxed structure and formation energy", "method": {"name": "r²SCAN+rVV10", "program": "dft", "known_error": "On compounds with a large volume per atom in our tests, it missed measured formation enthalpies by 0.06 eV per atom and volumes by 1.7% on average."}, "notes": ["A learned potential took the relaxation's first steps, and DFT finished it. No distortion of lower symmetry was looked for, except any that an order of spins or orbitals brings, so the crystal may be unstable against one.", "The values with spin–orbit coupling rest on a further run, with no atom moved. All the others leave it out.", "The hull is built from a list of measured and predicted phases of these elements, in the same method. Most of those were relaxed by a learned potential and then loosely by DFT, which in a few left the potential's cell as it was.", "The formation energy leaves out zero-point energy, which matters with so much hydrogen.", "The formation energy is relative to bcc Fr (a calculated form, as the solid has never been made), bcc K and H₂ molecules.", "Our list of phases has no other structure of this formula, so none was compared.", "Nearly all the compounds of Fr from which the hull is built are copies of like elements' compounds, so a missing competing phase is likelier than usual.", "Francium has no stable isotope, so this crystal is radioactive.", "The gap in r²SCAN+rVV10 is typically 20 to 30% too narrow, by our tests."], "values": {"formation_energy_eV_per_atom": -0.245, "energy_above_hull_meV_per_atom": 23, "band_gap_eV": 2.47, "gap_is_direct": false, "least_direct_gap_eV": 2.48, "density_g_per_cm3": 4.01, "volume_Å3_per_atom": 27.32, "magnetic_order": "none", "formation_energy_with_spin_orbit_eV_per_atom": -0.248, "band_gap_with_spin_orbit_eV": 2.45, "least_direct_gap_with_spin_orbit_eV": 2.47, "dimensions_of_bonding": 3, "is_polar": false, "nearest_neighbours_Å": {"K–H": 2.88, "Fr–H": 3.16}, "neighbours": {"Fr": "6 H at 3.16 Å [FrH₆ octahedron, angles 84 to 96°]", "K": "6 H at 2.88 Å [KH₆ octahedron, angles 86 to 94°]", "H": "3 K at 2.88 Å and 3 Fr at 3.16 Å"}, "lowest_mixture_of_other_formulas": [{"formula": "FrH", "space_group": "Fm-3m", "share_of_atoms": 0.5, "formation_energy_eV_per_atom": -0.226, "structure_is_by_analogy": true}, {"formula": "KH", "space_group": "Fm-3m", "share_of_atoms": 0.5, "formation_energy_eV_per_atom": -0.309, "structure_is_from": "the Materials Project"}], "energy_above_that_mixture_meV_per_atom": 23}, "structure": {"cell": {"a": 4.228, "c": 21.177}, "sites": [["Fr", "3a", 0, 0, 0], ["K", "3b", 0, 0, 0.5], ["H", "6c", 0, 0, 0.2388]], "relaxed_in": "r²SCAN+rVV10", "before_relaxation": {"source": "a guess, made by putting other elements into another crystal's structure, with its cell estimated from like compounds, by learned potentials and a fit to DFT's volumes", "space_group": "R-3m", "cell": {"a": 4.277, "c": 21.256}, "sites": [["Fr", "3a", 0, 0, 0], ["K", "3b", 0, 0, 0.5], ["H", "6c", 0, 0, 0.2398]]}}, "notes_on_the_results": {"notes": ["The relaxed crystal is itself among the listed phases, one built by analogy with a form of CsKH₂.", "No moments survive from a start with parallel spins.", "The band gap is indirect, from Γ to the zone-boundary point k = (0, 0.5, 1). The least direct gap lies at Γ. Here k is in the reciprocal axes of the conventional cell."]}, "run_times": {"relaxation_and_ground_state": ["The learned potential PET-MAD, first guess at the structure, which DFT may not use (4 atoms): 8 s on 4 vCPUs (AMD EPYC).", "r²SCAN+rVV10 single point, 3 runs (4 atoms): from 10 s (64 k-points) to 21 s (108 k-points, spin-polarised) on 4 vCPUs (Intel Xeon), summing to 43 s.", "r²SCAN+rVV10 relaxation (4 atoms, 108 k-points, 5 steps): 34 s on 4 vCPUs (Intel Xeon).", "r²SCAN+rVV10 single point with band energies, 2 runs (4 atoms, 108 k-points): 12 s (bands at 8 k-points) and 13 s (bands at 68 k-points) on 4 vCPUs (Intel Xeon).", "r²SCAN+rVV10+SOC single point with band energies (4 atoms, 64 k-points, bands at 8 k-points): 23 s on 4 vCPUs (Intel Xeon).", "Together these used 8.9 vCPU-minutes."]}}